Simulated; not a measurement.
{"formula": "LiF", "space_group": "Fm-3m", "property": "relaxed structure and ground state", "method": {"name": "vdW-DF2", "program": "VASP 6.6.1", "in_general": "The crystal is relaxed with density functional theory in VASP, a plane-wave PAW code, using vdW-DF2, a nonlocal van der Waals functional, with spin. DFT starts from a learned potential's guess (PET-MAD or PET-OMat) where that lies near the starting structure, and from the starting structure too where the guess goes far. A few collinear magnetic orders are tried wherever a moment survives, and the relaxation keeps the starting symmetry unless such an order lowers it. All this is at 0 K, for perfectly ordered crystals, without zero-point energy, spin–orbit coupling or a Hubbard U. VASP gives the energies, forces and stresses, and our own optimiser moves the atoms and the cell, with the stress corrected for the finite cutoff."}, "values": {"volume_Å3_per_atom": 8.45, "density_g_per_cm3": 2.55, "formation_energy_eV_per_atom": -3.275, "band_gap_eV": 8.91, "least_direct_gap_eV": 8.91, "magnetic_order": "none"}, "structure": {"cell": {"a": 4.074}, "sites": [["Li", "4a", 0, 0, 0], ["F", "4b", 0.5, 0.5, 0.5]], "relaxed_in": "vdW-DF2", "starting_structure": "a measured one from the Crystallography Open Database", "before_relaxation": {"space_group": "Fm-3m", "cell": {"a": 4.028}, "sites": [["Li", "4a", 0, 0, 0], ["F", "4b", 0.5, 0.5, 0.5]]}}, "measured": ["Measured at an unlisted temperature: a = 4.028 Å (Ott, Zeitschrift für Kristallographie, 1926; COD 1010990). Cells that old were often given in kX units, and so may be 0.2% too short. The relaxed volume is 3.5% larger."], "notes_on_the_results": {"notes": ["Relaxed LiF: space group Fm-3m, 2 atoms in the primitive cell, 8.45 Å³ per atom, 2.55 g/cm³", "Neighbours: Li has 6 F at 2.04 Å [LiF₆ octahedron]. F has 6 Li at 2.04 Å. The shortest Li–Li distance is 2.88 Å.", "Formation energy: −3.275 eV per atom, from bcc Li (space group Im-3m) and F₂ molecules.", "Magnetism: no moments survive from a start with parallel spins.", "Band gap (vdW-DF2): 8.91 eV, direct, at Γ."]}, "run_times": {"this_calculation": ["VASP, vdW-DF2 single point, 2 runs (2 atoms): 6 s (10×10×10 k-mesh) and 11 s (7×7×7 k-mesh, spin-polarised, light settings) on 16 vCPUs (AMD EPYC).", "The learned potential PET-OMat, finite-difference Hessian to precondition DFT's relaxation (2 atoms): 9 s on 4 vCPUs (Intel Xeon).", "VASP, vdW-DF2 relaxation (2 atoms, 7×7×7 k-mesh, 3 steps): 11 s on 16 vCPUs (AMD EPYC).", "VASP, vdW-DF2 single point with band energies (2 atoms, 8×8×8 k-mesh, bands at 117 k-points): 16 s on 16 vCPUs (AMD EPYC).", "Together these used 12 vCPU-minutes."]}}